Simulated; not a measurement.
{"formula": "KHgMnCl5", "space_group": "C2/c", "property": "orbital make-up of the electronic states", "method": {"name": "r²SCAN+U+rVV10 (U = 1.7 eV on Mn), with Löwdin's projections of the states", "program": "our DFT code", "known_error": "In our tests on eleven compounds of Cr to Ni, VASP's U, which acts on other orbitals than our DFT code's, gave the d states 1 to 9 points more of the valence edge, in one made the lowest empty state another band's, and moved the d states' centre up by up to 0.4 eV and the anion's p down by up to 0.6 in the five where those were compared, while another choice of orbitals often changes a share by 10 to 60% of itself."}, "notes": ["Our DFT code projects the states on free atoms' orbitals, made orthogonal by Löwdin's method, and our own script averages over energy, so counts and shares are approximate.", "A shell's centre is the mean energy of the middle 80% of its filled states, over all its element's atoms, and its marks are the means around their 10% and 90% points. Its count includes its share of the bonds, so a formally empty shell has one too.", "Energies are from the valence-band top, and states are counted down to −12 eV, or −17 for K 3p, Hg 5d and Cl 3p. A shell may have gaps between its marks, so its centre is a mean and needn't be a level. Weight in a distant band can pull a mark far out, and the centre too.", "The U lowers the filled states of the shell that it acts on and raises the empty ones, so these figures depend on its size.", "The shares of the highest filled and the lowest empty state are means over any states that are degenerate with them. Those within 0.3 eV can differ, since a flatter band nearby can outweigh that state.", "These states are calculated without spin–orbit coupling, which would split Hg 5d.", "The remaining notes are on the crystal's structure and ground state.", "In our tests on five chlorides and bromides, the gap in r²SCAN with a U was up to 1.5 eV too narrow.", "r²SCAN+U+rVV10 can choose the wrong magnetic order, or give one to a crystal that really has none."], "caution": "Some of these results are doubtful; see the notes after them.", "structure": {"cell": {"a": 8.718, "b": 11.974, "c": 9.06, "beta": 111.17}, "sites": [["K", "4e", 0, 0.3537, 0.25], ["Hg", "4a", 0, 0, 0], ["Mn", "4e", 0, 0.6825, 0.25], ["Cl", "4e", 0, 0.0899, 0.25], ["Cl", "8f", 0.1303, 0.2053, 0.6169], ["Cl", "8f", 0.1769, 0.4327, 0.9544]], "relaxed_in": "r²SCAN+U+rVV10 (U = 1.7 eV on Mn)", "starting_structure": "a calculated one from the Alexandria database"}, "values": {"filled_shells": {"K 3p": {"electrons_per_atom": 6.0, "centre_eV": -11.8, "lower_mark_eV": -11.9, "upper_mark_eV": -11.7}, "Hg 5d": {"electrons_per_atom": 10.0, "centre_eV": -5.47, "lower_mark_eV": -6.1, "upper_mark_eV": -3.7}, "Mn 3d": {"electrons_per_atom": 5.2, "centre_eV": -2.42, "lower_mark_eV": -3.7, "upper_mark_eV": -0.4}, "Cl 3p": {"electrons_per_atom": 5.6, "centre_eV": -1.94, "lower_mark_eV": -3.9, "upper_mark_eV": -0.6}}, "shares_within_0.3_eV_of_the_valence_band_top_percent": {"Cl 3p": 68, "Mn 3d": 25, "Hg 5d": 5, "the rest": 2}, "shares_within_0.3_eV_of_the_conduction_band_bottom_percent": {"Cl 3p": 27, "Mn 3d": 3, "the rest": 70}, "shares_of_the_highest_filled_state_percent": {"Cl 3p": 68, "Mn 3d": 24, "Hg 5d": 7, "the rest": 1}, "shares_of_the_lowest_empty_state_percent": {"Cl 3p": 23, "Mn 3d": 1, "the rest": 76}}, "ground_state": {"method": "r²SCAN+U+rVV10", "program": "our DFT code", "energy_above_hull_meV_per_atom": 59, "magnetic_order": "antiferromagnetic"}, "notes_on_the_results": {"notes": ["The highest energy at which K 3p holds most of the states is −11.72 eV, and the next band begins 4.85 eV above that.", "The rest of the states lies in shells that aren't named, such as most elements' outer s, or in no orbital, as between the atoms. At the conduction-band bottom it is so large that the named shells are a poor description. Most metals' empty p shells aren't projected on, so their neighbours' counts and shares take in part of that weight."]}, "run_times": {"this_property": ["Our DFT code, r²SCAN+U+rVV10 single point with density of states (32 atoms, 3×3×3 k-mesh, 245-point k-mesh for the density of states, spin-polarised): 3.0 min on 16 vCPUs (Intel Xeon)."]}}